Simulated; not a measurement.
{"formula": "Sr5CaSe6", "space_group": "C2/m", "property": "electric field gradients and quadrupole couplings", "method": {"name": "r²SCAN+rVV10", "program": "dft", "known_error": "In our tests on 74 crystals, 83 quadrupole couplings of various elements lay typically 10% from the measured ones, and within 25% four times in five, though small ones can be far off."}, "notes": ["The gradients are for atoms at rest. Vzz is the tensor's principal value of largest size. A coupling is the size of eQVzz/h, for the isotope's tabulated quadrupole moment Q (Stone, IAEA, INDC(NDS)-0833, 2021). A site's number counts its element's sites in the structure's order.", "The remaining notes are on the crystal's structure and ground state.", "The gap in r²SCAN+rVV10 is typically 20 to 30% too narrow, by our tests."], "structure": {"cell": {"a": 7.581, "b": 13.13, "c": 7.579, "beta": 109.49}, "sites": [["Sr", "2a", 0, 0, 0], ["Sr", "4g", 0, 0.3324, 0], ["Sr", "4h", 0, 0.1665, 0.5], ["Ca", "2d", 0, 0.5, 0.5], ["Se", "4i", 0.256, 0, 0.7455], ["Se", "8j", 0.2449, 0.3369, 0.7457]], "relaxed_in": "r²SCAN+rVV10", "starting_structure": "a calculated one from the Alexandria database"}, "values": {"sites": {"Sr1": {"Vzz_1e21_V_per_m2": 1.67, "asymmetry": 0.56, "isotope": "87Sr", "quadrupole_coupling_size_MHz": 12.3, "highest_NQR_line_MHz": 1.99}, "Sr2": {"Vzz_1e21_V_per_m2": -0.88, "asymmetry": 0.18, "isotope": "87Sr", "quadrupole_coupling_size_MHz": 6.47, "highest_NQR_line_MHz": 1.08}, "Sr3": {"Vzz_1e21_V_per_m2": 0.43, "asymmetry": 0.14, "isotope": "87Sr", "quadrupole_coupling_size_MHz": 3.21, "highest_NQR_line_MHz": 0.534}, "Ca": {"Vzz_1e21_V_per_m2": -0.063, "asymmetry": 0.58, "Vzz_axis": "at 17° to its shortest bond (to Se)", "isotope": "43Ca", "quadrupole_coupling_size_MHz": 0.062, "highest_NQR_line_MHz": 0.013}, "Se1": {"Vzz_1e21_V_per_m2": 2.07, "asymmetry": 0.43}, "Se2": {"Vzz_1e21_V_per_m2": 2.04, "asymmetry": 0.22}}}, "ground_state": {"method": "r²SCAN+rVV10", "program": "dft", "energy_above_hull_meV_per_atom": 8, "magnetic_order": "none"}, "run_times": {"this_property": ["r²SCAN+rVV10 single point with electric field gradients (12 atoms, 5×5×5 k-mesh): 10 s on 16 vCPUs (AMD EPYC)."]}}